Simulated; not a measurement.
{"formula": "TaPd5Cu2", "space_group": "I4/mmm", "property": "relaxed structure and formation energy", "method": {"name": "r²SCAN", "program": "dft", "known_error": "On alloys and other crystals with few anions or none in our tests, it missed measured formation enthalpies by 0.05 eV per atom and volumes by 1.5% on average. Its competing phases and elements may have used any of our builds. Put on one zero, their energies agreed within 0.13 meV per atom in nine of ten, but about one magnetic run in fifty ended in another state."}, "notes": ["A learned potential took the relaxation's first steps, and DFT finished it. No distortion of lower symmetry was looked for, except any that an order of spins or orbitals brings, so the crystal may be unstable against one.", "The values with spin–orbit coupling rest on a further run, with no atom moved. All the others leave it out.", "The hull is built from a list of measured and predicted phases of these elements, in the same method. Most of those were relaxed by a learned potential and then loosely by DFT, which in a few left the potential's cell as it was.", "In our tests the cohesive energies of 22 transition metals missed by 0.4 eV per atom on average, and a compound carries its elements' errors in proportion.", "The states at the Fermi level are averaged over about 0.1 eV.", "A label such as Pd1 counts that element's sites, in the structure's order.", "The formation energy is relative to bcc Ta, fcc Pd (ferromagnetic in r²SCAN, unlike the real metal; the moments lower that metal by about 10 meV per Pd atom) and fcc Cu.", "Our list of phases has no other structure of this formula, so none was compared."], "structure": {"cell": {"a": 3.961, "c": 14.518}, "sites": [["Ta", "2a", 0, 0, 0], ["Pd", "2b", 0, 0, 0.5], ["Pd", "8g", 0, 0.5, 0.1303], ["Cu", "4e", 0, 0, 0.2526]], "relaxed_in": "r²SCAN", "before_relaxation": {"source": "a guess, made by putting other elements into another crystal's structure, and relaxing or resizing it with learned potentials", "space_group": "I4/mmm", "cell": {"a": 3.927, "c": 14.885}, "sites": [["Ta", "2a", 0, 0, 0], ["Pd", "2b", 0, 0, 0.5], ["Pd", "8g", 0, 0.5, 0.1284], ["Cu", "4e", 0, 0, 0.2531]]}}, "values": {"formation_energy_eV_per_atom": -0.316, "energy_above_hull_meV_per_atom": 0, "cohesive_energy_eV_per_atom": 4.85, "band_gap_eV": 0.0, "states_at_fermi_level_per_eV_per_atom": 0.31, "unenhanced_sommerfeld_coefficient_mJ_per_K2_per_mol_of_atoms": 0.74, "density_g_per_cm3": 12.25, "volume_Å3_per_atom": 14.24, "magnetic_order": "none", "formation_energy_with_spin_orbit_eV_per_atom": -0.317, "band_gap_with_spin_orbit_eV": 0.0, "states_at_fermi_level_with_spin_orbit_per_eV_per_atom": 0.31, "dimensions_of_bonding": 3, "is_polar": false, "nearest_neighbours_Å": {"Pd–Cu": 2.61, "Pd–Pd": 2.74, "Ta–Pd": 2.74}, "neighbours": {"Ta": "12 Pd (8 at 2.74 and 4 at 2.80 Å) [cuboctahedron]", "Pd1": "8 Pd at 2.74 Å and 4 Ta at 2.80 Å [cuboctahedron]", "Pd2": "4 Cu (2 at 2.61 and 2 at 2.66 Å), 2 Ta at 2.74 Å and 6 Pd (2 at 2.74 and 4 at 2.80 Å) [cuboctahedron]", "Cu": "8 Pd (4 at 2.61 and 4 at 2.66 Å) and 4 Cu at 2.80 Å [cuboctahedron]"}, "shortest_distances_of_other_pairs_Å": {"Ta–Cu": 3.67, "Ta–Ta": 3.96}, "lowest_mixture_of_other_formulas": [{"formula": "TaPd5", "space_group": "Cmmm", "share_of_atoms": 0.5, "formation_energy_eV_per_atom": -0.4, "structure_is_from": "Alexandria"}, {"formula": "PdCu3", "space_group": "P4/mmm", "share_of_atoms": 0.333, "formation_energy_eV_per_atom": -0.102, "structure_is_from": "the Materials Project"}, {"formula": "TaPd3", "space_group": "I4/mmm", "share_of_atoms": 0.167, "formation_energy_eV_per_atom": -0.481, "structure_is_from": "the Materials Project"}], "energy_above_that_mixture_meV_per_atom": -2}, "notes_on_the_results": {"notes": ["The relaxed crystal is itself among the listed phases, one built by analogy with a form of TaPd₅Au₂.", "No lower state came from starting with parallel or opposed spins."]}, "run_times": {"relaxation_and_ground_state": ["The learned potential PET-MAD, first guess at the structure, which DFT may not use (8 atoms): 7 s on 4 vCPUs (Intel Xeon).", "r²SCAN single point, 9 runs: from 7 s (8 atoms, 72 k-points, spin-polarised) to 23 s (16 atoms, 196 k-points, spin-polarised, light settings) on 4 vCPUs (AMD EPYC), summing to 1.8 min.", "r²SCAN single point, 2 runs (16 atoms, spin-polarised, light settings): 11 s (200 k-points) and 27 s (288 k-points) on 16 vCPUs (AMD EPYC).", "r²SCAN relaxation (8 atoms, 400 k-points, 5 steps): 17 s on 4 vCPUs (AMD EPYC).", "r²SCAN single point with band energies (8 atoms, 400 k-points, bands at 172 k-points): 20 s on 4 vCPUs (AMD EPYC).", "r²SCAN single point with density of states (8 atoms, 243 k-points, 1,944-point k-mesh for the density of states): 21 s on 4 vCPUs (AMD EPYC).", "r²SCAN+SOC single point with density of states (8 atoms, 243 k-points, 1,944-point k-mesh for the density of states): 23 s on 16 vCPUs (AMD EPYC).", "Together these used 28 vCPU-minutes."]}}